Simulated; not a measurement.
{"material": "amorphous SiO₂/largely crystalline HfO₂ with an oxide layer of 50% La and 50% Lu", "family": "dipole layers between amorphous silica and largely crystalline hafnia", "design": {"dopant": "La", "codopant": "Lu", "share": 50}, "added_cations_1e14_per_cm2": {"La": 3.63, "Lu": 3.63}, "method": "Learned potentials made this structure. NEP89 quenched the two films, and PET-MAD relaxed them, and then, with every mass set to 25 u, melted the middle of the stack at 5000 K, held it at 3200 K for 4.5 ps, cooled it to 1400 K in 9 ps and then to 100 K, and relaxed it. r²SCAN at 500 eV (PAW, Γ point, dipole correction) then relaxed it for up to 12 steps, towards 0.12 eV/Å. Atoms tagged 0 stayed where the potentials put them, and those tagged 2 moved as one body. The undoped stacks' and crystalline oxides' values were calculated beforehand in the DFT code, with the same PAW files. A threshold shift is the vacuum step of a blank, which is the same stack with a layer of HfO₂, less this stack's.", "check_against_measurements": "This method missed its check: for six elements, differences between mean shifts were 0.32 V off, where 0.25 was allowed and predicting no change gives 0.44. That supports a large change's direction, and not its size. The other quantities are unchecked. No measured shift was compared for Lu.", "limits": "There is no silicon channel, gate metal or fixed charge, and the layer was put at the interface by hand. The potentials have no explicit long-range electrostatics. PET-MAD's energies favour large dipoles more than r²SCAN's do, so it probably exaggerates differences between layers. The slab's free faces can set its gap. The melt's height is fixed by an assumed volume for each oxide, which the added thickness mostly repeats.", "note": "This is one small glass. Its step scatters from glass to glass by 0.6 to 1.2 V, depending on the layer, so only the mean of many is a prediction. A state's shares are as the DFT code divides it among the atoms, and another division would give other shares.", "zero_of_the_shifts": "The blank only adds HfO₂ to HfO₂, which should shift nothing, yet its vacuum step lies 0.26 ± 0.05 V from that of the stack with no layer, for an unknown cause. So the zero of these shifts is unsure by about that much, and those from the blank were mostly more negative than the measured ones.", "threshold_shift_of_all_cells_V": {"mean": -0.413, "standard_error": 0.068, "cells": 128, "mean_from_the_stack_with_no_layer": -0.148}, "r2SCAN": {"vacuum_step_hafnia_less_silica_eV": -0.745, "slab_gap_eV": 4.043, "highest_filled_state_shares": {"O": 0.92, "Si": 0.0, "Hf": 0.05, "Lu": 0.03, "La": 0.01}, "lowest_empty_state_shares": {"O": 0.41, "Si": 0.02, "Hf": 0.34, "Lu": 0.03, "La": 0.19}, "threshold_shift_V": -0.935, "largest_force_left_eV_per_angstrom": 0.469, "dopants": {"La": {"effective_coordination_number": 5.16, "oxygen_bond_angstrom": 2.44, "share_of_its_oxygens_on_Si": 0.33, "share_of_its_oxygens_on_Hf": 0.71}, "Lu": {"effective_coordination_number": 4.9, "oxygen_bond_angstrom": 2.187, "share_of_its_oxygens_on_Si": 0.42, "share_of_its_oxygens_on_Hf": 0.68}}, "Si_O_Si_bridges": 40, "oxygens_on_one_Si": 16, "O_O_bonds": 0}, "structure_from_the_learned_potentials": {"cell_angstrom": [10.5, 10.5, 29.0], "elements": "O O Si O O Si O Si Si O O O Si O O O O O O O O O O Si O O O O O Si Si O Si Si O O O O Si O O O O Si Si O Si Si Si O O Si Si O Si O O O Si O O O Si O Si O O Si O O O Si O O Hf O O O Hf O Hf O O O O O O Hf O O Hf O O O O O Hf O Hf O Hf O Hf O Hf Hf O Hf Hf Hf O Hf O O Hf O O Hf O Hf O Hf O O O O O O O O Hf Hf O Hf O O O O Hf O Hf O O O O O O O O Lu O O O La O La La O Lu Lu O La O Lu", "tags": "10111001000001111011110001100110010111100010001010000010110100100001101012122121121112211211112112221122221222212121212211221221111211122221121211111111111111111111", "positions_angstrom": [[6.631, 7.559, 11.253], [4.267, 9.809, 8.61], [2.466, 1.384, 11.574], [1.015, 3.641, 15.767], [0.903, 1.894, 11.659], [1.011, 0.326, 6.562], [6.202, 9.382, 6.689], [7.523, 0.264, 11.886], [4.406, 6.244, 7.031], [1.91, 1.123, 5.461], [3.037, 5.492, 7.422], [6.726, 3.792, 5.002], [10.164, 8.204, 6.45], [1.142, 6.478, 9.777], [8.246, 9.578, 10.99], [2.706, 10.474, 12.462], [9.009, 3.346, 11.23], [7.624, 4.59, 7.42], [2.322, 9.064, 10.25], [1.944, 1.672, 14.586], [3.469, 2.441, 12.244], [2.799, 1.056, 10.031], [8.337, 10.475, 7.68], [10.288, 6.881, 8.991], [7.386, 8.302, 8.728], [1.885, 4.016, 9.175], [6.056, 10.256, 12.332], [5.408, 3.419, 7.283], [9.9, 5.67, 7.985], [2.367, 8.848, 11.872], [0.56, 2.511, 14.693], [10.489, 1.35, 7.268], [3.357, 1.663, 5.988], [1.856, 5.139, 10.372], [8.288, 2.269, 6.348], [3.267, 5.389, 11.056], [8.414, 0.679, 13.179], [10.192, 3.21, 13.512], [7.827, 8.13, 10.292], [9.252, 4.658, 5.498], [2.946, 2.609, 7.269], [0.332, 9.541, 5.836], [3.726, 4.25, 14.177], [2.288, 4.052, 7.597], [7.985, 3.82, 6.029], [8.599, 2.178, 8.984], [7.838, 2.778, 10.244], [4.647, 9.438, 7.068], [2.783, 10.173, 9.156], [0.233, 6.815, 5.815], [1.908, 10.267, 7.787], [6.268, 4.406, 8.273], [8.918, 1.454, 7.586], [4.84, 5.424, 5.665], [4.408, 2.893, 13.529], [10.433, 8.205, 8.064], [0.979, 8.462, 12.518], [6.692, 3.856, 9.752], [7.622, 9.087, 7.343], [9.143, 7.162, 10.138], [4.16, 0.255, 6.215], [5.475, 5.844, 8.24], [10.489, 3.238, 11.867], [4.175, 7.852, 6.821], [10.364, 5.351, 6.453], [8.543, 8.26, 6.29], [1.026, 4.237, 6.596], [7.239, 6.832, 14.72], [5.769, 6.569, 13.968], [4.233, 2.712, 5.071], [7.134, 1.569, 11.001], [5.255, 3.833, 5.687], [0.123, 0.759, 20.362], [6.631, 0.738, 23.938], [6.442, 2.674, 19.807], [6.634, 4.237, 23.948], [1.38, 0.735, 23.939], [7.542, 8.315, 13.997], [2.675, 9.478, 23.57], [8.79, 9.478, 16.34], [9.19, 3.932, 18.474], [9.401, 2.485, 22.179], [7.488, 7.427, 19.082], [2.133, 6.053, 17.248], [10.172, 1.393, 15.524], [9.072, 7.737, 23.991], [6.679, 5.984, 21.986], [6.113, 5.981, 19.7], [10.496, 2.309, 18.135], [6.676, 9.487, 21.981], [4.264, 0.703, 18.548], [2.656, 0.672, 19.741], [8.094, 2.078, 18.849], [3.352, 0.574, 16.696], [6.68, 2.494, 21.984], [0.221, 4.073, 20.097], [1.263, 2.313, 19.859], [1.428, 5.981, 21.986], [2.678, 2.481, 23.572], [6.632, 7.738, 23.94], [1.118, 9.506, 19.678], [7.533, 4.486, 19.442], [7.927, 9.484, 23.565], [4.148, 9.48, 22.179], [0.014, 0.735, 22.465], [7.928, 2.483, 23.569], [4.716, 5.757, 18.342], [7.928, 5.984, 23.572], [2.676, 5.979, 23.574], [0.013, 7.734, 22.466], [3.821, 7.731, 23.997], [8.997, 0.766, 17.506], [3.826, 4.23, 23.998], [1.842, 9.4, 15.124], [5.262, 7.732, 22.469], [0.58, 7.739, 20.497], [4.15, 5.982, 22.186], [1.524, 1.566, 16.873], [1.379, 7.731, 23.942], [0.016, 4.235, 22.469], [5.238, 4.218, 20.437], [6.649, 9.258, 19.758], [9.072, 0.732, 23.99], [9.399, 9.485, 22.173], [8.333, 9.829, 18.801], [3.82, 0.726, 23.992], [1.43, 2.491, 21.985], [0.696, 0.007, 17.707], [5.58, 9.688, 18.054], [7.357, 1.059, 16.263], [8.888, 7.785, 17.592], [5.267, 4.234, 22.473], [8.722, 3.606, 16.479], [5.675, 8.433, 12.861], [10.288, 7.41, 15.711], [4.152, 2.484, 22.185], [1.426, 9.482, 21.983], [9.075, 4.232, 23.992], [5.261, 0.732, 22.467], [5.644, 0.682, 20.243], [3.37, 0.057, 14.672], [1.383, 4.234, 23.947], [5.188, 2.416, 18.271], [9.4, 5.984, 22.182], [0.83, 4.54, 11.522], [2.484, 2.797, 18.179], [5.787, 3.557, 12.943], [4.925, 9.309, 14.696], [2.643, 8.526, 18.812], [6.598, 9.542, 16.067], [8.225, 5.588, 14.493], [0.117, 8.263, 18.274], [9.502, 5.78, 17.726], [10.034, 9.262, 14.169], [7.126, 7.305, 16.285], [7.617, 2.588, 14.635], [3.657, 4.488, 16.82], [4.758, 1.692, 14.526], [1.616, 8.102, 16.832], [9.978, 5.295, 15.713], [5.325, 7.768, 20.381], [2.264, 6.394, 19.691], [3.731, 8.051, 12.339], [4.659, 5.371, 12.569]]}, "structure_after_r2SCAN": {"cell_angstrom": [10.5, 10.5, 29.0], "elements": "O O Si O O Si O Si Si O O O Si O O O O O O O O O O Si O O O O O Si Si O Si Si O O O O Si O O O O Si Si O Si Si Si O O Si Si O Si O O O Si O O O Si O Si O O Si O O O Si O O Hf O O O Hf O Hf O O O O O O Hf O O Hf O O O O O Hf O Hf O Hf O Hf O Hf Hf O Hf Hf Hf O Hf O O Hf O O Hf O Hf O Hf O O O O O O O O Hf Hf O Hf O O O O Hf O Hf O O O O O O O O Lu O O O La O La La O Lu Lu O La O Lu", "tags": "10111001000001111011110001100110010111100010001010000010110100100001101012122121121112211211112112221122221222212121212211221221111211122221121211111111111111111111", "positions_angstrom": [[6.55, 7.42, 11.171], [4.267, 9.809, 8.61], [2.351, 1.392, 11.461], [0.824, 3.488, 15.653], [0.799, 1.927, 11.477], [1.011, 0.326, 6.562], [6.202, 9.382, 6.689], [7.39, 0.179, 11.788], [4.406, 6.244, 7.031], [1.91, 1.123, 5.461], [3.037, 5.492, 7.422], [6.726, 3.792, 5.002], [10.164, 8.204, 6.45], [1.17, 6.491, 9.733], [8.191, 9.476, 10.993], [2.501, 10.469, 12.331], [8.932, 3.416, 11.158], [7.624, 4.59, 7.42], [2.222, 9.056, 10.14], [1.788, 1.616, 14.382], [3.377, 2.418, 12.133], [2.776, 1.071, 9.948], [8.337, 10.475, 7.68], [10.288, 6.881, 8.991], [7.386, 8.302, 8.728], [1.866, 3.993, 9.159], [5.895, 10.159, 12.101], [5.408, 3.419, 7.283], [9.9, 5.67, 7.985], [2.184, 8.844, 11.753], [0.401, 2.428, 14.507], [10.489, 1.35, 7.268], [3.357, 1.663, 5.988], [1.863, 5.144, 10.327], [8.288, 2.269, 6.348], [3.306, 5.362, 10.949], [8.223, 0.582, 13.11], [10.099, 3.229, 13.365], [7.779, 8.038, 10.282], [9.252, 4.658, 5.498], [2.946, 2.609, 7.269], [0.332, 9.541, 5.836], [3.758, 4.192, 14.032], [2.288, 4.052, 7.597], [7.985, 3.82, 6.029], [8.599, 2.178, 8.984], [7.79, 2.757, 10.217], [4.647, 9.438, 7.068], [2.778, 10.172, 9.129], [0.233, 6.815, 5.815], [1.908, 10.267, 7.787], [6.268, 4.406, 8.273], [8.918, 1.454, 7.586], [4.84, 5.424, 5.665], [4.34, 2.804, 13.409], [10.433, 8.205, 8.064], [0.773, 8.436, 12.314], [6.637, 3.85, 9.757], [7.622, 9.087, 7.343], [9.122, 7.104, 10.128], [4.16, 0.255, 6.215], [5.475, 5.844, 8.24], [10.429, 3.286, 11.747], [4.175, 7.852, 6.821], [10.364, 5.351, 6.453], [8.543, 8.26, 6.29], [1.026, 4.237, 6.596], [7.127, 6.755, 14.543], [5.677, 6.481, 13.761], [4.233, 2.712, 5.071], [7.1, 1.506, 10.902], [5.255, 3.833, 5.687], [-0.344, 0.581, 20.093], [6.103, 0.563, 23.697], [6.007, 2.528, 19.584], [6.106, 4.062, 23.707], [0.852, 0.561, 23.697], [7.35, 8.29, 13.896], [2.147, 9.303, 23.328], [8.529, 9.316, 16.277], [8.756, 3.746, 18.271], [8.873, 2.311, 21.938], [7.076, 7.234, 18.928], [1.606, 5.863, 16.812], [9.966, 1.305, 15.248], [8.544, 7.563, 23.749], [6.151, 5.809, 21.745], [5.612, 5.809, 19.422], [10.108, 2.139, 17.921], [6.148, 9.313, 21.74], [3.88, 0.518, 18.382], [2.232, 0.497, 19.554], [7.711, 1.906, 18.712], [3.02, 0.435, 16.523], [6.152, 2.319, 21.743], [-0.232, 3.913, 19.865], [0.848, 2.109, 19.657], [0.9, 5.807, 21.745], [2.15, 2.307, 23.331], [6.104, 7.564, 23.698], [0.738, 9.316, 19.466], [7.052, 4.324, 19.128], [7.399, 9.309, 23.323], [3.62, 9.305, 21.938], [-0.514, 0.561, 22.223], [7.4, 2.309, 23.327], [4.444, 5.584, 17.894], [7.4, 5.81, 23.33], [2.148, 5.805, 23.332], [-0.515, 7.56, 22.224], [3.293, 7.557, 23.755], [8.701, 0.522, 17.5], [3.298, 4.055, 23.757], [1.624, 9.342, 14.894], [4.734, 7.557, 22.227], [-0.182, 7.645, 20.248], [3.622, 5.807, 21.944], [1.181, 1.405, 16.696], [0.851, 7.557, 23.7], [-0.511, 4.06, 22.228], [4.766, 4.054, 20.176], [6.217, 9.045, 19.587], [8.544, 0.557, 23.748], [8.871, 9.311, 21.932], [8.019, 9.557, 18.728], [3.292, 0.552, 23.75], [0.902, 2.317, 21.744], [0.35, -0.169, 17.516], [5.254, 9.55, 17.841], [7.16, 0.914, 16.164], [8.52, 7.65, 17.528], [4.739, 4.059, 22.231], [8.486, 3.588, 16.284], [5.466, 8.379, 12.73], [10.112, 7.353, 15.439], [3.624, 2.31, 21.944], [0.898, 9.308, 21.741], [8.548, 4.058, 23.751], [4.734, 0.557, 22.225], [5.199, 0.512, 20.036], [3.159, -0.008, 14.508], [0.855, 4.06, 23.706], [4.801, 2.214, 18.039], [8.872, 5.81, 21.941], [0.81, 4.574, 11.456], [2.097, 2.631, 18.029], [5.767, 3.349, 12.804], [4.737, 9.247, 14.518], [2.232, 8.286, 18.686], [6.359, 9.429, 15.918], [8.172, 5.573, 14.302], [-0.119, 8.01, 17.98], [9.283, 5.648, 17.69], [9.81, 9.174, 13.982], [6.947, 7.163, 16.124], [7.516, 2.43, 14.506], [3.292, 4.316, 16.536], [4.594, 1.591, 14.415], [1.418, 8.005, 16.569], [9.931, 5.258, 15.648], [4.89, 7.605, 20.132], [1.044, 6.045, 19.246], [3.546, 8.083, 12.234], [4.845, 5.218, 12.29]]}, "run_times": ["melt and quench of 2 cells with the learned potential PET-MAD, 64 runs (164 atoms): 2,017 to 5,329 s each on 4 vCPUs (AMD EPYC, Intel Xeon).", "r²SCAN relaxation, 128 runs (164 atoms): 129 to 757 s each on 16 vCPUs (AMD EPYC, Intel Xeon).", "HSE06 single point, 4 runs (164 atoms): 446 to 732 s each on 16 vCPUs (AMD EPYC, Intel Xeon)."]}